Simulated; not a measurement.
{"formula": "HfAuAl", "space_group": "P-6m2", "property": "band gap", "method": {"name": "HSE06, without phonons or spin–orbit coupling", "program": "dft", "known_error": "In our tests HSE06 closed several narrow gaps, of up to 0.3 eV, and an optical one of 0.75 eV. A zero can also be false where the real crystal has a lower symmetry."}, "caution": "The crystal's structure or ground state is in some doubt; see the notes after the results.", "structure": {"cell": {"a": 4.418, "c": 3.193}, "sites": [["Hf", "1a", 0, 0, 0], ["Au", "1d", "1/3", "2/3", 0.5], ["Al", "1f", "2/3", "1/3", 0.5]], "relaxed_in": "r²SCAN", "starting_structure": "a calculated one, made by putting other elements into a structure from the Materials Project or the Crystallography Open Database and relaxing it with the learned potential PET-OMat"}, "values": {"band_gap_eV": 0.0, "band_gap_with_spin_orbit_eV": null}, "ground_state": {"method": "r²SCAN", "program": "dft", "energy_above_hull_meV_per_atom": 30, "band_gap_eV": 0.0, "band_gap_with_spin_orbit_eV": 0.0, "magnetic_order": "none"}, "notes_on_the_results": {"notes": ["HSE06 with spin–orbit coupling wasn't run, since so plain a metal would have no gap with it either.", "The remaining notes are on the crystal's structure and ground state.", "The crystal lies 30 meV per atom above another structure of this formula, one from our own calculations in space group P-62m."]}, "run_times": {"this_property": ["HSE06 single point with band energies (3 atoms, 324 k-points, bands at 5 k-points): 11 s on 16 vCPUs (AMD EPYC)."]}}